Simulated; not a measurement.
{"formula": "Ba2CuTeO6", "space_group": "I4/mmm", "property": "altermagnetism and spin splitting", "method": {"name": "r²SCAN+U (U = 3 eV on Cu)", "program": "dft", "known_error": "Its classing of a given order agreed with a second analysis for all 137 antiferromagnets in our tests, so it is as sure as the calculated order and structure."}, "notes": ["The values leave out spin–orbit coupling.", "The remaining notes are on the crystal's structure and ground state.", "In our tests on ten oxides and oxychlorides of divalent Cu, the gap in r²SCAN with a U missed measured ones by 0.4 eV on average, and was from 1.0 too narrow to 0.4 too wide.", "r²SCAN+U can choose the wrong magnetic order, or give one to a crystal that really has none.", "With a U, an order of the d orbitals can distort a crystal far more than it really does."], "caution": "The crystal's structure or ground state is in some doubt; see the notes after the results.", "values": {"is_altermagnet": false, "largest_spin_moment_within_a_sphere_μB": 0.72}, "structure": {"cell": {"a": 5.597, "c": 8.698}, "sites": [["Ba", "4d", 0, 0.5, 0.25], ["Cu", "2a", 0, 0, 0], ["Te", "2b", 0, 0, 0.5], ["O", "4e", 0, 0, 0.2807], ["O", "8h", 0.2532, 0.2532, 0]], "relaxed_in": "r²SCAN+U (U = 3 eV on Cu)", "starting_structure": "a calculated one from the Open Quantum Materials Database"}, "ground_state": {"method": "r²SCAN+U", "program": "dft", "energy_above_hull_meV_per_atom": 7, "magnetic_order": "antiferromagnetic"}, "notes_on_the_results": {"notes": ["In the calculated order, spins are opposed in all of the Cu–Cu pairs at 5.60 Å and in half at 5.88 Å. The real crystal's pattern can be another.", "It isn't an altermagnet, since a translation takes one spin's atoms to the other's, which makes the two spins' bands the same at every k-point. None of the orders that were searched is one.", "The remaining notes are on the crystal's structure and ground state.", "The crystal's relaxation began in space group Fm-3m with 10 atoms in the primitive cell, and didn't keep that symmetry.", "The crystal lies 7 meV per atom above another structure of this formula, one from the Materials Project in space group P-1."]}}